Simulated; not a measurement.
{"formula": "Ca2Cu(PO4)2", "space_group": "C2/m", "property": "relaxed structure and formation energy", "method": {"name": "r²SCAN", "program": "dft", "known_error": "On oxides and halides in our tests, it missed measured formation enthalpies by 0.07 eV per atom and volumes by 1% on average. Its competing phases and elements may have used any of our builds. Put on one zero, their energies agreed within 0.13 meV per atom in nine of ten, but about one magnetic run in fifty ended in another state."}, "notes": ["A learned potential took the relaxation's first steps, and DFT finished it. No distortion of lower symmetry was looked for, except any that an order of spins or orbitals brings, so the crystal may be unstable against one.", "The hull is built from a list of measured and predicted phases of these elements, in the same method. Most of those were relaxed by a learned potential and then loosely by DFT, which in a few left the potential's cell as it was.", "In our tests the cohesive energies of 22 transition metals missed by 0.4 eV per atom on average, and a compound carries its elements' errors in proportion.", "A label such as O1 counts that element's sites, in the structure's order.", "The formation energy is relative to fcc Ca, fcc Cu, black P (measured enthalpies usually start from red P or else from white P, which lies higher) and O₂ molecules.", "Our list of phases has no other structure of this formula, so none was compared.", "Its gap is called direct or indirect in the zone of the magnetic cell, which is twice as large as the crystal's primitive cell and folds its bands.", "r²SCAN can choose the wrong magnetic order, or give one to a crystal that really has none."], "caution": "Some of these results are doubtful; see the notes after them.", "structure": {"cell": {"a": 11.062, "b": 5.034, "c": 6.315, "beta": 108.64}, "sites": [["Ca", "4i", 0.3338, 0, 0.2769], ["Cu", "2a", 0, 0, 0], ["P", "4i", 0.3477, 0, 0.7802], ["O", "4i", 0.2118, 0, 0.6183], ["O", "4i", 0.4468, 0, 0.6606], ["O", "8j", 0.1372, 0.254, 0.0628]], "relaxed_in": "r²SCAN", "before_relaxation": {"source": "a calculated one, made by putting other elements into a structure from the Materials Project or the Crystallography Open Database and relaxing it with the learned potential PET-OMat", "space_group": "C2/m", "cell": {"a": 11.179, "b": 5.081, "c": 6.423, "beta": 108.73}, "sites": [["Ca", "4i", 0.3351, 0, 0.2758], ["Cu", "2a", 0, 0, 0], ["P", "4i", 0.347, 0, 0.7789], ["O", "4i", 0.2106, 0, 0.6213], ["O", "4i", 0.4451, 0, 0.6586], ["O", "8j", 0.1374, 0.2542, 0.0643]]}}, "values": {"formation_energy_eV_per_atom": -2.654, "energy_above_hull_meV_per_atom": 7, "cohesive_energy_eV_per_atom": 5.54, "band_gap_eV": 1.87, "gap_is_direct": false, "least_direct_gap_eV": 1.96, "density_g_per_cm3": 3.33, "volume_Å3_per_atom": 12.82, "magnetic_order": "antiferromagnetic", "kind_of_order_is_decided_in_this_method": true, "net_moment_μB_per_formula_unit": 0.0, "dimensions_of_bonding": 3, "is_polar": false, "nearest_neighbours_Å": {"P–O": 1.52, "Cu–O": 1.93, "Ca–O": 2.33}, "neighbours": {"Ca": "9 O at 2.33 to 2.89 Å", "Cu": "4 O at 1.93 Å [CuO₄ square, angles 83 to 97°]", "P": "4 O (2 at 1.52 and 2 at 1.56 Å)", "O1": "1 P at 1.52 Å and 3 Ca (2 at 2.69 and 1 at 2.89 Å)", "O2": "1 P at 1.52 Å and 2 Ca at 2.33 and 2.35 Å", "O3": "1 P at 1.56 Å, 1 Cu at 1.93 Å (P–O–Cu 125°) and 2 Ca at 2.51 and 2.58 Å"}, "shortest_distances_of_other_pairs_Å": {"Ca–P": 3.13, "Ca–Cu": 3.54, "Ca–Ca": 3.85}, "lowest_mixture_of_other_formulas": [{"formula": "Ca3Cu3(PO4)4", "space_group": "P2_1/c", "share_of_atoms": 0.667, "formation_energy_eV_per_atom": -2.422, "structure_is_from": "the Materials Project"}, {"formula": "Ca3(PO4)2", "space_group": "R3", "share_of_atoms": 0.333, "formation_energy_eV_per_atom": -3.138, "structure_is_from": "the Materials Project"}], "energy_above_that_mixture_meV_per_atom": 7}, "notes_on_the_results": {"notes": ["Through its 9 O, Ca shares edges with 5 Ca, 1 Cu and 4 P, and corners with 2 Ca, 2 Cu and 1 P. Through its 4 O, Cu shares edges with 2 Ca, and corners with 4 Ca and 4 P. Through its 4 O, P shares edges with 4 Ca, and corners with 1 Ca and 2 Cu.", "Without a U, the gap in r²SCAN of a compound with moments on an open d shell can be several times too narrow."]}, "run_times": {"relaxation_and_ground_state": ["The learned potential PET-MAD, first guess at the structure, which DFT may not use (13 atoms): 30 s on 4 vCPUs (AMD EPYC).", "r²SCAN single point, 7 runs (13 atoms): from 9 s (60 k-points, light settings) to 13 s (72 k-points, spin-polarised, light settings) on 4 vCPUs (AMD EPYC), summing to 81 s.", "r²SCAN single point, 8 runs (spin-polarised): from 6 s (26 atoms, 30 k-points, light settings) to 24 s (26 atoms, 144 k-points) on 16 vCPUs (AMD EPYC), summing to 89 s.", "r²SCAN relaxation (13 atoms, 60 k-points, spin-polarised, 6 steps): 10 s on 16 vCPUs (AMD EPYC).", "r²SCAN single point with band energies, 2 runs (26 atoms, 144 k-points, spin-polarised): 47 s (bands at 53 k-points) and 50 s (bands at 130 k-points) on 16 vCPUs (AMD EPYC).", "Together these used 60 vCPU-minutes."]}}